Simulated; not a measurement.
{"fragment": "SiHF", "formula": "SiHF", "face": "hexagonal MoSi₂(10-11)", "about": "Part of a network of reactions for the thermal atomic layer deposition of MoSi2 on itself. The slab was cut from the crystal at rev-vdW-DF2's lattice (a = 4.612, c = 6.600 Å), and is 6.8 Å thick, with its lowest 45% of atoms held and Si outermost. In rev-vdW-DF2 it had the lowest surface energy, by only 0.7%, of 24 endings of 6 low-index faces that aren't polar, each in its smallest cell, at chemical potentials midway between those of the film's equilibria with its two neighbouring solids. In rev-vdW-DF2's tests of this slab with Cl, CO and an adatom, a finer k-mesh than the energies' moved an energy of adsorption by up to 0.02 eV (1.5%), a wider cell (where the site was the same) by 0.02 eV (1.3%), and more held layers by 0.03 eV (2.0%), where the percentages are of those energies' mean size. The solid MoSi2 of a cycle's reactions is the usual form, against which this one's static energy is +0.028 eV an atom in rev-vdW-DF2. The film is taken to be this form of the crystal, though it may grow in another, or be amorphous.", "method": "Plane-wave PAW DFT. rev-vdW-DF2 made the structures and vibrations, from starts that learned potentials proposed, and r²SCAN+rVV10, optB88-vdW and RPBE are single points on those structures. optB88-vdW is close kin to rev-vdW-DF2, so their agreement shows little, and RPBE has no dispersion, so it binds large fragments too weakly. A star marks what is adsorbed. Each fragment is alone in its cell on a clean face, where a film that grows is crowded and rough. Energies are electronic, with no zero-point energy unless they say so. The slab is Mo18Si42, with its lowest 27 atoms held, in a cell of 1.07 nm² by 22.5 Å, with a dipole correction. Its k-mesh is 2×2 shifted for structures and 3×3 for energies, which are extrapolated from a Gaussian smearing of 0.2 eV. Each energy had a search for lower electronic states. rev-vdW-DF2's also tested for a magnet, and the other methods have spin only where it found one. Free molecules and solids were relaxed in rev-vdW-DF2 too, in cells and meshes of their own, and each method has one cutoff for them and the slab. Atoms count as bonded within 1.22 times the sum of their covalent radii plus 0.1 Å, and hollows of different stacking aren't told apart. Wavenumbers are with the slab held still, so by the reduced mass the stretch of a bond to one of its atoms is too low, by up to about half where that atom is much the lighter.", "search": "The learned potential PET-MAD relaxed 40 starts, which were made by docking it at random sites. It then tried 16 changes to the lowest. Another learned potential relaxed 96 more starts. DFT relaxed 5 of the proposed structures.", "known_errors": ["Against 9 binding energies of H, O and small molecules on Ru, Rh and Ir, derived from measurements, the mean absolute error was 0.33 eV (29% of the mean size) in rev-vdW-DF2, 0.49 (43%) in r²SCAN+rVV10, 0.33 (29%) in optB88-vdW and 0.29 (25%) in RPBE. In rev-vdW-DF2, all of them were too strong. RPBE's error is mostly that of NH₃ and two alkanes, which it binds too weakly or not at all. In rev-vdW-DF2, 7 differences between them of over 0.2 eV (0.61 on average) were 25% off, and 100% had the right sign. So rev-vdW-DF2 missed our pass mark (0.2 eV and 25%, with differences under 50% off and 85% right in sign). Trends between faces are barely tested. No measured case had a halogen, a precursor or a large ligand, or was on Mo or a compound.", "A random 75 early fragments were searched again, about three times as hard and from another seed. In rev-vdW-DF2 that found a state over 0.1 eV lower (3% of a mean formation energy) in 6 of them, by at most 0.8 eV. The larger ones among them had had about 50 to 65 starts on PET-MAD, where later ones have 112."], "first_starts_that_became_something_else_on_PET-MAD": {"SiF* + H*": 7, "SiH* + F*": 4}, "formation_energy_eV": {"reaction": "HF(g) + SiH4(g) → SiHF* + 2 H2(g)", "rev-vdW-DF2": -1.94, "r²SCAN+rVV10": -2.04, "optB88-vdW": -1.94, "RPBE": -1.39, "range": "0.65 eV, 36% of their mean size (0.10 eV without RPBE)", "signs": "agree"}, "in_rev-vdW-DF2": {"bonded": "Si to 1 Mo and 1 Si", "bonds_to_the_slab_Å": {"Si2–Si(s)": [2.44], "Si2–Mo(s)": [2.48]}, "own_bonds_Å": {"F1–Si2": 1.62, "Si2–H3": 1.5}, "bader_charge_e": -0.02, "bader_charges_e": {"F1": -0.87, "Si2": 1.49, "H3": -0.64}, "work_function_eV": {"clean": 5.07, "with_it": 5.19}, "d_band_centre_of_the_bonded_atoms_when_clean_eV": -0.1, "largest_move_of_a_slab_atom_Å": 0.42, "wavenumbers_cm-1": "49 112 176 214 307 542 799 809 2109", "poses_and_their_eV_above_it_on_the_structures_mesh": [["Si to 1 Mo and 1 Si", 0.0], ["Si to 1 Mo and 1 Si", 0.02], ["Si to 2 Mo and 2 Si; H to 1 Mo", 0.1], ["Si to 1 Mo and 2 Si", 0.13]], "structure_Å": "F1 0.00 0.00 2.35; Si2 0.35 -1.06 1.17; H3 0.96 -2.21 1.91; Mo(s) 0.74 -0.39 -1.19; Si(s) -1.69 -1.87 0.11"}, "run_times": ["a search for a fragment's poses with the learned potential PET-MAD (63 atoms): 222 s on 16 vCPUs (Intel Xeon).", "relaxations with a learned potential, and not DFT (63 atoms): 5 s on one shared H100.", "rev-vdW-DF2 relaxation of a slab, 6 runs (60 to 63 atoms): 35 to 86 s each on 16 vCPUs (AMD EPYC, Intel Xeon).", "rev-vdW-DF2 single point on a slab, with a search for lower electronic states, 3 runs (60 to 63 atoms): 17 to 202 s each on 16 vCPUs (AMD EPYC).", "r²SCAN+rVV10 single point on a slab, with a search for lower electronic states, 2 runs (60 to 63 atoms): 61 to 69 s each on 16 vCPUs (AMD EPYC).", "optB88-vdW single point on a slab, with a search for lower electronic states, 2 runs (60 to 63 atoms): 20 to 101 s each on 16 vCPUs (AMD EPYC, Intel Xeon).", "RPBE single point on a slab, with a search for lower electronic states, 2 runs (60 to 63 atoms): 18 to 34 s each on 16 vCPUs (AMD EPYC, Intel Xeon).", "rev-vdW-DF2 force constants of an adsorbate by finite differences in the DFT code (63 atoms): 145 s on 16 vCPUs (AMD EPYC)."]}